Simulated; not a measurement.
{"property": "core-level binding energies and their shifts (XPS)", "surface": "Ir(111), with a quarter layer of O in fcc hollows (2×2)", "species": "H2S (hydrogen sulfide), adsorbed whole. Its S is bonded to 1 Ir of the surface.", "structure_from": "r²SCAN+rVV10 in our DFT code relaxed it, after a search with a learned potential. It's the lowest structure found in which the adsorbate stays whole, and its reactions, which may lead lower, weren't searched for. In that functional it lies at -1.51 eV from the clean slab and the free adsorbate.", "series": ["Core levels after adsorption of the hydrides of Si, P, S and Cl on Ir(111), with a quarter layer of O in fcc hollows (2×2), changing the element", "Core levels after adsorption of the hydrides of group 16 on Ir(111), with a quarter layer of O in fcc hollows (2×2), changing the element", "Core levels after adsorption of H2S and the thiols, RSH, on Ir(111), with a quarter layer of O in fcc hollows (2×2), changing the group R", "Core levels after adsorption of H2S on metals with adsorbed O, changing the metal, with its usual cover of O"], "slab": "The slab was cut from the bulk crystal, with 4 atomic layers. The lowest 2 are held at the bulk's places. Here its cell has 64 Ir, 4 O, S and 2 H in all, on 1.02 nm², which makes 0.98 of the added species per nm².", "definition": "A binding energy is the energy that takes one electron out of that atom's core shell, with the other electrons relaxed and the nuclei held, as in the main line of an X-ray photoelectron spectrum (XPS). It counts from the Fermi level. For a shift from a gas, the clean face's work function is added. A shift is this line less the other, so that a positive one is a higher binding energy. Its initial-state part is the change in the depth of the shell's Kohn–Sham level without a hole, and its final-state part is the rest, which is negative where the hole is better screened. Satellites, multiplets and vibrations are left out.", "method": "Plane-wave PAW DFT in VASP 6.6.1, in r²SCAN, RPBE and PBEsol, all on that one structure, with a cutoff of 450 eV, real-space projectors, Gaussian smearing of 0.15 eV, a shifted 3×3 mesh, and the Coulomb kernel cut off across the vacuum. The PAW files are Ir, O, S_GW and H. Each energy is the difference of two self-consistent total energies, with and without the hole (ΔSCF). The hole is spherical and has no spin, and the rest of the core is frozen. The runs have no spin. The electron goes to the Fermi level. Our own classical correction, for a charge and its mirror image with the calculated dipole, takes out the repulsion of the hole's periodic images. Charges are Bader's, from critic2, and count the hole's own. They're only a rough guide to a shift, since a hole makes its atom's basin swell, and the border between two atoms of one element moves easily. So a species' gain of Bader electrons overstates what the hole draws from the slab, most of all where its atom is bonded to the surface. A bond here is a distance within about 0.4 Å of the sum of two covalent radii.", "scale": "The calculation gives only differences, so each functional is made to match one measured line of each element, which no shift depends on: S 2p3/2 at 170.2 eV in H2S gas (as given by Jolly, 1980); Ir 4f7/2 at 60.8 eV from the Fermi level in iridium (as given by the X-Ray Data Booklet).", "known_errors": "Our lab check was on faces of metals, clean and with atoms or small molecules. r²SCAN missed 19 measured shifts of the substrate's own top atoms by 0.07 eV on average, or 20% of their mean size (RPBE by 0.06 eV and PBEsol by 0.06 eV), and by 0.1 at most, and had the right sign in 15 of the 15 of 0.2 eV or more. It missed 34 binding energies by 0.20 eV on average, or 0.05% (RPBE by 0.26 eV and PBEsol by 0.27 eV), and by 0.7 at most. In a change of those from one species or surface to another it missed by 0.29 eV, or 23% of the changes' mean size. That met our own marks. On the molecules by which we chose the PAW files, r²SCAN's shifts differed on average from those of all-electron PySCF, whose whole core relaxes, by 0.29 eV for S (6%; 6 molecules; 0.05 eV in the final-state part alone). No all-electron calculation has tested the frozen core of Ir. In tests on Al, Cu or Ru, a line moved by 0.02 eV on average and 0.07 at most with the holes twice as far apart, at the same coverage (6 holes, in PBEsol); by 0.01 eV on average and 0.02 at most with a finer k-mesh (6 holes, in PBEsol); by 0.04 eV on average and 0.14 at most with a cutoff of 600 eV and exact projectors (6 holes, in r²SCAN). At the top of a tall species the holes' distance moved one by 0.11 eV. No thicker slab of a metal was tested. No shift of a surface species from a free molecule was checked against measurements, and such a one also has the error of the face's vacuum level. The lines are for this coverage, and include the field of the species in the other cells. In three PBEsol tests outside metals, a quarter of the coverage moved a line by 0.14 to 0.37 eV, or 14 to 27% of the species' change to the vacuum level. A line also depends on its structure: bonds 0.02 Å shorter moved one molecule's Hf 4f by 0.22 eV.", "substrate": {"about": "Its own lines are of a hole in a supercell of 64 atoms of the bulk crystal, at the slab's calculated lattice. The scales' crystals have lattices of their own, so even a pure metal's line can differ a little from the one that sets its scale.", "binding_energy_eV": {"Ir 4f7/2": {"r²SCAN": 60.81, "RPBE": 60.81, "PBEsol": 60.81}}, "clean_face's_work_function_eV": {"r²SCAN": 5.71, "RPBE": 5.47, "PBEsol": 5.73}, "work_function_with_the_species_in_r²SCAN_eV": 5.02}, "lines": [{"line": "S 2p3/2", "atom": "S1", "which_is": "S in H2S, bonded to 2 H, and to Ir of the surface", "atoms_like_it_with_itself": 1, "bond_lengths_ang": {"H": [1.36, 1.36], "surface Ir": [2.33]}, "height_over_the_clean_face's_outermost_heavy_atom_ang": 1.2, "binding_energy_eV": {"r²SCAN": 163.82, "RPBE": 163.84, "PBEsol": 163.78}, "shifts": [{"from": "free H2S's S bonded to 2 H", "eV": {"r²SCAN": -0.66, "RPBE": -0.89, "PBEsol": -0.69}, "initial-state_part_in_r²SCAN_eV": 2.7, "final-state_part_in_r²SCAN_eV": -3.36}], "in_r²SCAN": {"bader_charge_without_and_with_the_hole_e": [0.14, -0.1], "species'_gain_of_bader_electrons_with_the_hole": 0.64, "correction_for_the_hole's_images_already_included_eV": -0.02}}, {"line": "Ir 4f7/2", "atom": "Ir2", "which_is": "surface Ir bonded to 9 Ir, and to S of the species", "atoms_like_it_with_itself": 1, "bond_lengths_ang": {"Ir": "2.73 to 2.75", "species S": [2.33]}, "height_over_the_clean_face's_outermost_heavy_atom_ang": -1.2, "binding_energy_eV": {"r²SCAN": 60.52, "RPBE": 60.52, "PBEsol": 60.52}, "shifts": [{"from": "the substrate's own line", "eV": {"r²SCAN": -0.29, "RPBE": -0.29, "PBEsol": -0.29}, "initial-state_part_in_r²SCAN_eV": -0.45, "final-state_part_in_r²SCAN_eV": 0.16}], "in_r²SCAN": {"bader_charge_without_and_with_the_hole_e": [-0.01, -0.16], "correction_for_the_hole's_images_already_included_eV": 0.0}}], "agreement_of_the_functionals": {"shifts_whose_sign_they_agree_on": 2, "shifts_whose_sign_they_disagree_on": 0, "their_mean_span": "0.11 eV, or 24% of the shifts' mean size"}, "clean_face's_top_atoms'_binding_energies_in_r²SCAN_eV": ["Ir bonded to O and 9 Ir, 1.2 Å deep: 60.71", "Ir bonded to 9 Ir, 1.3 Å deep: 60.08", "Ir bonded to 12 Ir, 3.4 Å deep: 60.88"], "structure": {"about": "In Å, with z along the outward normal. The atoms with lines are numbered, and the rest of the species and the slab's nearest atoms follow.", "cell_ang": [[10.844, 0.0, 0.0], [-5.422, 9.391, 0.0], [0.0, 0.0, 20.0]], "atoms": ["S1 0.00 0.00 0.00", "Ir2 0.00 0.07 -2.33", "H -0.97 0.89 0.34", "H 0.99 0.87 0.33", "O 2.70 1.63 -1.14", "O -2.71 1.63 -1.14", "Ir -1.42 -2.27 -2.37", "Ir -2.73 -0.01 -2.37", "Ir 1.42 -2.27 -2.37", "Ir -1.31 2.46 -2.37", "Ir 2.73 0.00 -2.37", "Ir 1.31 2.46 -2.37", "Ir 0.00 -1.49 -4.59", "Ir -1.35 0.84 -4.60", "Ir 1.35 0.84 -4.59", "O 0.00 -3.07 -1.15"]}, "run_times": ["the ground state of a slab in VASP, in PBEsol and then RPBE and then r²SCAN (71 atoms): 2,498 s on 16 vCPUs (AMD EPYC).", "a core hole of a slab in VASP, in PBEsol and then RPBE and then r²SCAN, 2 runs (71 atoms): 2,156 to 2,770 s each on 16 vCPUs (AMD EPYC)."]}